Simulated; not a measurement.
{"series": "Dopants on 12.5% of the Sn sites of Zn₂SnO₄ (1.5×10²¹ cm⁻³)", "what_changes": "the dopant", "about": "These values are gathered from the members' own records, and the series may have further members that aren't given here. A pair of members is compared in the methods that have both. The methods disagree on it if two put it in opposite orders, each by more than any stated margin, and it's otherwise too close to tell if one is within that margin. Signs are counted likewise. A percentage is null where the mean size is within the margin. Agreement between methods doesn't show that they're right.", "quantities": [{"quantity": "free electrons for each dopant, with holes negative", "methods_and_checks": ["Plane-wave PAW calculations in VASP 6.6.1 (our patched build) of ordered supercells with the undoped lattice, on r²SCAN's structures (with rVV10 in a layered host), with no spin–orbit coupling. Our own script unfolds their bands onto the host's."], "members": [{"member": "Si", "note": "In HSE06, r²SCAN, TASK and LAK other states lie between the host's edges, so the cell's own gap is narrower.", "HSE06": 0.0, "r²SCAN": 0.0, "TASK": 0.0, "LAK": 0.0}, {"member": "Ti", "note": "In HSE06, r²SCAN, TASK and LAK other states lie between the host's edges, so the cell's own gap is narrower.", "HSE06": 0.0, "r²SCAN": 0.0, "TASK": 0.0, "LAK": 0.0}, {"member": "Ge", "HSE06": 0.0, "r²SCAN": 0.0, "TASK": 0.0, "LAK": 0.0}, {"member": "Zr", "HSE06": 0.0, "r²SCAN": 0.0, "TASK": 0.0, "LAK": 0.0}, {"member": "Mo", "note": "In HSE06, r²SCAN, TASK and LAK it has a moment. In HSE06, r²SCAN, TASK and LAK other states lie between the host's edges, so the cell's own gap is narrower.", "HSE06": 0.0, "r²SCAN": 0.0, "TASK": 0.0, "LAK": 0.0}, {"member": "Sb", "note": "In HSE06, r²SCAN, TASK and LAK its effect on the Fermi level is uncertain.", "HSE06": 1.0, "r²SCAN": 1.0, "TASK": 1.0, "LAK": 1.0}, {"member": "Ce", "note": "In TASK and LAK other states lie between the host's edges, so the cell's own gap is narrower.", "HSE06": 0.0, "r²SCAN": 0.0, "TASK": 0.0, "LAK": 0.0}, {"member": "Hf", "HSE06": 0.0, "r²SCAN": 0.0, "TASK": 0.0, "LAK": 0.0}, {"member": "Ta", "HSE06": 1.0, "r²SCAN": 1.0, "TASK": 1.0, "LAK": 1.0}, {"member": "W", "note": "In HSE06, r²SCAN, TASK and LAK it has a moment. In r²SCAN and LAK its own states pin the Fermi level, so its carriers are a rough estimate, which is very sensitive to its bonds and the k-mesh. In HSE06 and TASK other states lie between the host's edges, so the cell's own gap is narrower.", "HSE06": 0.0, "r²SCAN": 0.2, "TASK": 0.0, "LAK": 0.08}], "agreement": {"margin": 0.15, "all methods": {"on_each_member's_sign": {"agree": 2, "disagree": 0, "too_close_to_tell": 8}, "on_each_pair's_order": {"agree": 16, "disagree": 0, "too_close_to_tell": 29}}, "r²SCAN against HSE06": {"on_each_member's_sign": {"agree": 2, "disagree": 0, "too_close_to_tell": 8}, "on_each_pair's_order": {"agree": 16, "disagree": 0, "too_close_to_tell": 29}, "mean_difference": 0.02, "mean_absolute_difference_as_percent_of_the_mean_size": 10.0, "mean_absolute_difference_in_changes_between_members_as_percent_of_their_mean_size": 11.2}, "TASK against HSE06": {"on_each_member's_sign": {"agree": 2, "disagree": 0, "too_close_to_tell": 8}, "on_each_pair's_order": {"agree": 16, "disagree": 0, "too_close_to_tell": 29}, "mean_difference": 0.0, "mean_absolute_difference_as_percent_of_the_mean_size": 0.0, "mean_absolute_difference_in_changes_between_members_as_percent_of_their_mean_size": 0.0}, "LAK against HSE06": {"on_each_member's_sign": {"agree": 2, "disagree": 0, "too_close_to_tell": 8}, "on_each_pair's_order": {"agree": 16, "disagree": 0, "too_close_to_tell": 29}, "mean_difference": 0.008, "mean_absolute_difference_as_percent_of_the_mean_size": 4.0, "mean_absolute_difference_in_changes_between_members_as_percent_of_their_mean_size": 4.5}}}, {"quantity": "the gap between the cell's own filled and empty bands, at the undoped lattice, in eV", "methods_and_checks": ["Plane-wave PAW calculations in VASP 6.6.1 (our patched build) of ordered supercells with the undoped lattice, on r²SCAN's structures (with rVV10 in a layered host), with no spin–orbit coupling. Our own script unfolds their bands onto the host's. It's over the k-points that were run, and counts the dopant's own bands. It's negative where they overlap, and isn't given where the carriers are clearly free or a band is partly filled."], "members": [{"member": "Si", "note": "In HSE06, r²SCAN, TASK and LAK other states lie between the host's edges, so the cell's own gap is narrower.", "HSE06": 3.085, "r²SCAN": 1.901, "TASK": 2.804, "LAK": 2.143}, {"member": "Ti", "note": "In HSE06, r²SCAN, TASK and LAK other states lie between the host's edges, so the cell's own gap is narrower.", "HSE06": 3.313, "r²SCAN": 2.113, "TASK": 3.001, "LAK": 2.363}, {"member": "Ge", "HSE06": 3.163, "r²SCAN": 1.952, "TASK": 2.85, "LAK": 2.205}, {"member": "Zr", "HSE06": 3.371, "r²SCAN": 2.168, "TASK": 3.063, "LAK": 2.422}, {"member": "Mo", "note": "In HSE06, r²SCAN, TASK and LAK it has a moment. In HSE06, r²SCAN, TASK and LAK other states lie between the host's edges, so the cell's own gap is narrower.", "HSE06": 1.505, "r²SCAN": 0.275, "TASK": 0.74, "LAK": 0.659}, {"member": "Sb", "note": "In HSE06, r²SCAN, TASK and LAK its effect on the Fermi level is uncertain."}, {"member": "Ce", "note": "In TASK and LAK other states lie between the host's edges, so the cell's own gap is narrower.", "HSE06": 3.381, "r²SCAN": 2.173, "TASK": 2.388, "LAK": 2.251}, {"member": "Hf", "HSE06": 3.358, "r²SCAN": 2.153, "TASK": 3.05, "LAK": 2.406}, {"member": "W", "note": "In HSE06, r²SCAN, TASK and LAK it has a moment. In r²SCAN and LAK its own states pin the Fermi level, so its carriers are a rough estimate, which is very sensitive to its bonds and the k-mesh. In HSE06 and TASK other states lie between the host's edges, so the cell's own gap is narrower.", "HSE06": 0.271, "TASK": 0.092}], "agreement": {"margin": 0.01, "all methods": {"on_each_member's_sign": {"agree": 8, "disagree": 0}, "on_each_pair's_order": {"agree": 23, "disagree": 4, "too_close_to_tell": 1}}, "TASK against HSE06": {"on_each_member's_sign": {"agree": 8, "disagree": 0}, "on_each_pair's_order": {"agree": 23, "disagree": 4, "too_close_to_tell": 1}, "mean_difference": -0.432, "mean_absolute_difference_as_percent_of_the_mean_size": 16.1, "mean_absolute_difference_in_changes_between_members_as_percent_of_their_mean_size": 25.4}, "r²SCAN against HSE06": {"on_each_member's_sign": {"agree": 7, "disagree": 0}, "on_each_pair's_order": {"agree": 20, "disagree": 0, "too_close_to_tell": 1}, "mean_difference": -1.21, "mean_absolute_difference_as_percent_of_the_mean_size": 39.9, "mean_absolute_difference_in_changes_between_members_as_percent_of_their_mean_size": 2.6}, "LAK against HSE06": {"on_each_member's_sign": {"agree": 7, "disagree": 0}, "on_each_pair's_order": {"agree": 18, "disagree": 2, "too_close_to_tell": 1}, "mean_difference": -0.961, "mean_absolute_difference_as_percent_of_the_mean_size": 31.8, "mean_absolute_difference_in_changes_between_members_as_percent_of_their_mean_size": 13.9}}}, {"quantity": "the change in the gap between the host's band edges, at the undoped lattice, in eV", "methods_and_checks": ["Plane-wave PAW calculations in VASP 6.6.1 (our patched build) of ordered supercells with the undoped lattice, on r²SCAN's structures (with rVV10 in a layered host), with no spin–orbit coupling. Our own script unfolds their bands onto the host's. None of these functionals has the carriers' dynamical screening, which narrows a real doped crystal's gap, and only the hybrid has part of their exchange. The gap's narrowing by carriers missed our check: for Si in β-Ga₂O₃ and Zn in GaAs, HSE06 gave only about 12% of that inferred from measurements, and the meta-GGAs about 5%. It missed our check on the differences between one host's dopants. The array's shape matters. For 147 dopants in two shapes of cell, scaled to one concentration, r²SCAN's change of gap differed by a median of 0.012 eV (28% of it), and for one in ten by over 0.04 eV, or more than its own size. The edges are the host's own, at 0.56 of the way from Γ to Z and at Γ, and each is the mean of any states that the dopant splits, at one k-point of the cell. Its own states, a split-off one or another valley may lie further into the gap."], "members": [{"member": "Si", "note": "In HSE06, r²SCAN, TASK and LAK other states lie between the host's edges, so the cell's own gap is narrower.", "HSE06": -0.012, "r²SCAN": 0.0, "TASK": 0.017, "LAK": -0.015}, {"member": "Ti", "note": "In HSE06, r²SCAN, TASK and LAK other states lie between the host's edges, so the cell's own gap is narrower.", "HSE06": 0.159, "r²SCAN": 0.169, "TASK": 0.172, "LAK": 0.161}, {"member": "Ge", "HSE06": -0.026, "r²SCAN": -0.026, "TASK": -0.016, "LAK": -0.033}, {"member": "Zr", "HSE06": 0.176, "r²SCAN": 0.182, "TASK": 0.189, "LAK": 0.179}, {"member": "Mo", "note": "In HSE06, r²SCAN, TASK and LAK it has a moment. In HSE06, r²SCAN, TASK and LAK other states lie between the host's edges, so the cell's own gap is narrower.", "HSE06": 0.163, "r²SCAN": 0.169, "TASK": 0.18, "LAK": 0.162}, {"member": "Sb", "note": "In HSE06, r²SCAN, TASK and LAK its effect on the Fermi level is uncertain.", "HSE06": -0.242, "r²SCAN": -0.101, "TASK": -0.157, "LAK": -0.097}, {"member": "Ce", "note": "In TASK and LAK other states lie between the host's edges, so the cell's own gap is narrower.", "HSE06": 0.191, "r²SCAN": 0.203, "TASK": 0.19, "LAK": 0.201}, {"member": "Hf", "HSE06": 0.158, "r²SCAN": 0.162, "TASK": 0.171, "LAK": 0.157}, {"member": "Ta", "HSE06": 0.008, "r²SCAN": 0.154, "TASK": 0.129, "LAK": 0.156}, {"member": "W", "note": "In HSE06, r²SCAN, TASK and LAK it has a moment. In r²SCAN and LAK its own states pin the Fermi level, so its carriers are a rough estimate, which is very sensitive to its bonds and the k-mesh. In HSE06 and TASK other states lie between the host's edges, so the cell's own gap is narrower.", "HSE06": 0.147, "r²SCAN": 0.139, "TASK": 0.153, "LAK": 0.122}], "agreement": {"margin": 0.01, "all methods": {"on_each_member's_sign": {"agree": 8, "disagree": 1, "too_close_to_tell": 1}, "on_each_pair's_order": {"agree": 35, "disagree": 1, "too_close_to_tell": 9}}, "r²SCAN against HSE06": {"on_each_member's_sign": {"agree": 8, "disagree": 0, "too_close_to_tell": 2}, "on_each_pair's_order": {"agree": 40, "disagree": 1, "too_close_to_tell": 4}, "mean_difference": 0.0329, "mean_absolute_difference_as_percent_of_the_mean_size": 26.9, "mean_absolute_difference_in_changes_between_members_as_percent_of_their_mean_size": 36.6}, "TASK against HSE06": {"on_each_member's_sign": {"agree": 8, "disagree": 1, "too_close_to_tell": 1}, "on_each_pair's_order": {"agree": 39, "disagree": 0, "too_close_to_tell": 6}, "mean_difference": 0.0306, "mean_absolute_difference_as_percent_of_the_mean_size": 24.0, "mean_absolute_difference_in_changes_between_members_as_percent_of_their_mean_size": 26.4}, "LAK against HSE06": {"on_each_member's_sign": {"agree": 9, "disagree": 0, "too_close_to_tell": 1}, "on_each_pair's_order": {"agree": 38, "disagree": 1, "too_close_to_tell": 6}, "mean_difference": 0.0271, "mean_absolute_difference_as_percent_of_the_mean_size": 26.9, "mean_absolute_difference_in_changes_between_members_as_percent_of_their_mean_size": 40.6}}}, {"quantity": "the change in the gap once the lattice is free, in eV", "methods_and_checks": ["Plane-wave PAW calculations in VASP 6.6.1 (our patched build) of ordered supercells with the undoped lattice, on r²SCAN's structures (with rVV10 in a layered host), with no spin–orbit coupling. Our own script unfolds their bands onto the host's. None of these functionals has the carriers' dynamical screening, which narrows a real doped crystal's gap, and only the hybrid has part of their exchange. The gap's narrowing by carriers missed our check: for Si in β-Ga₂O₃ and Zn in GaAs, HSE06 gave only about 12% of that inferred from measurements, and the meta-GGAs about 5%. It missed our check on the differences between one host's dopants. The array's shape matters. For 147 dopants in two shapes of cell, scaled to one concentration, r²SCAN's change of gap differed by a median of 0.012 eV (28% of it), and for one in ten by over 0.04 eV, or more than its own size. The edges are the host's own, at 0.56 of the way from Γ to Z and at Γ, and each is the mean of any states that the dopant splits, at one k-point of the cell. Its own states, a split-off one or another valley may lie further into the gap. To that is added the undoped host's change of gap, in r²SCAN, under the strain that would free the doped cell."], "members": [{"member": "Si", "note": "In HSE06, r²SCAN, TASK and LAK other states lie between the host's edges, so the cell's own gap is narrower.", "HSE06": 0.077, "r²SCAN": 0.088, "TASK": 0.106, "LAK": 0.074}, {"member": "Ti", "note": "In HSE06, r²SCAN, TASK and LAK other states lie between the host's edges, so the cell's own gap is narrower.", "HSE06": 0.194, "r²SCAN": 0.204, "TASK": 0.206, "LAK": 0.196}, {"member": "Ge", "HSE06": 0.028, "r²SCAN": 0.028, "TASK": 0.039, "LAK": 0.021}, {"member": "Zr", "HSE06": 0.167, "r²SCAN": 0.172, "TASK": 0.18, "LAK": 0.17}, {"member": "Mo", "note": "In HSE06, r²SCAN, TASK and LAK it has a moment. In HSE06, r²SCAN, TASK and LAK other states lie between the host's edges, so the cell's own gap is narrower.", "HSE06": 0.166, "r²SCAN": 0.172, "TASK": 0.183, "LAK": 0.166}, {"member": "Sb", "note": "In HSE06, r²SCAN, TASK and LAK its effect on the Fermi level is uncertain.", "HSE06": -0.269, "r²SCAN": -0.129, "TASK": -0.185, "LAK": -0.124}, {"member": "Ce", "note": "In TASK and LAK other states lie between the host's edges, so the cell's own gap is narrower.", "HSE06": 0.139, "r²SCAN": 0.151, "TASK": 0.138, "LAK": 0.149}, {"member": "Hf", "HSE06": 0.156, "r²SCAN": 0.16, "TASK": 0.169, "LAK": 0.155}, {"member": "Ta", "HSE06": -0.02, "r²SCAN": 0.127, "TASK": 0.101, "LAK": 0.128}, {"member": "W", "note": "In HSE06, r²SCAN, TASK and LAK it has a moment. In r²SCAN and LAK its own states pin the Fermi level, so its carriers are a rough estimate, which is very sensitive to its bonds and the k-mesh. In HSE06 and TASK other states lie between the host's edges, so the cell's own gap is narrower.", "HSE06": 0.141, "r²SCAN": 0.133, "TASK": 0.147, "LAK": 0.115}], "agreement": {"margin": 0.01, "all methods": {"on_each_member's_sign": {"agree": 9, "disagree": 1}, "on_each_pair's_order": {"agree": 38, "disagree": 3, "too_close_to_tell": 4}}, "r²SCAN against HSE06": {"on_each_member's_sign": {"agree": 9, "disagree": 1}, "on_each_pair's_order": {"agree": 38, "disagree": 2, "too_close_to_tell": 5}, "mean_difference": 0.0327, "mean_absolute_difference_as_percent_of_the_mean_size": 25.3, "mean_absolute_difference_in_changes_between_members_as_percent_of_their_mean_size": 38.0}, "TASK against HSE06": {"on_each_member's_sign": {"agree": 9, "disagree": 1}, "on_each_pair's_order": {"agree": 40, "disagree": 1, "too_close_to_tell": 4}, "mean_difference": 0.0305, "mean_absolute_difference_as_percent_of_the_mean_size": 22.6, "mean_absolute_difference_in_changes_between_members_as_percent_of_their_mean_size": 27.3}, "LAK against HSE06": {"on_each_member's_sign": {"agree": 9, "disagree": 1}, "on_each_pair's_order": {"agree": 38, "disagree": 3, "too_close_to_tell": 4}, "mean_difference": 0.0271, "mean_absolute_difference_as_percent_of_the_mean_size": 25.4, "mean_absolute_difference_in_changes_between_members_as_percent_of_their_mean_size": 42.3}}}, {"quantity": "the lattice's mean linear strain over the dopants' density, in Å³", "methods_and_checks": [{"for": ["Si", "Ti", "Ge", "Zr", "Mo", "Sb", "Ce", "Hf", "Ta"], "about": "r²SCAN in VASP 6.6.1 (our patched build): the stress of an ordered supercell, relaxed at the undoped lattice, over the host's stiffness. Against measured lattices, for 17 dopants in Si, Ge, diamond, GaAs, GaSb and two oxides, the median error in the strain over the dopants' density was 0.25 Å³, or 9%, with every sign right, which passed our check. In those oxides, Nb's in SrTiO₃ was 1% too large, and Sn's in In₂O₃ 37% too small. It has no layered host."}, {"for": ["W"], "about": "r²SCAN in VASP 6.6.1 (our patched build): the stress of an ordered supercell, relaxed at the undoped lattice, over the host's stiffness. Against measured lattices, for 17 dopants in Si, Ge, diamond, GaAs, GaSb and two oxides, the median error in the strain over the dopants' density was 0.25 Å³, or 9%, with every sign right, which passed our check. In those oxides, Nb's in SrTiO₃ was 1% too large, and Sn's in In₂O₃ 37% too small. It has no layered host. "}], "members": [{"member": "Si", "note": "In HSE06, r²SCAN, TASK and LAK other states lie between the host's edges, so the cell's own gap is narrower.", "r²SCAN": -4.53}, {"member": "Ti", "note": "In HSE06, r²SCAN, TASK and LAK other states lie between the host's edges, so the cell's own gap is narrower.", "r²SCAN": -1.73}, {"member": "Ge", "r²SCAN": -2.79}, {"member": "Zr", "r²SCAN": 0.58}, {"member": "Mo", "note": "In HSE06, r²SCAN, TASK and LAK it has a moment. In HSE06, r²SCAN, TASK and LAK other states lie between the host's edges, so the cell's own gap is narrower.", "r²SCAN": -0.55}, {"member": "Sb", "note": "In HSE06, r²SCAN, TASK and LAK its effect on the Fermi level is uncertain.", "r²SCAN": 1.48}, {"member": "Ce", "note": "In TASK and LAK other states lie between the host's edges, so the cell's own gap is narrower.", "r²SCAN": 2.62}, {"member": "Hf", "r²SCAN": 0.16}, {"member": "Ta", "r²SCAN": 1.6}, {"member": "W", "note": "In HSE06, r²SCAN, TASK and LAK it has a moment. In r²SCAN and LAK its own states pin the Fermi level, so its carriers are a rough estimate, which is very sensitive to its bonds and the k-mesh. In HSE06 and TASK other states lie between the host's edges, so the cell's own gap is narrower.", "r²SCAN": 0.0}]}, {"quantity": "the scattering potential for electrons, in eV Å³", "methods_and_checks": ["Plane-wave PAW calculations in VASP 6.6.1 (our patched build) of ordered supercells with the undoped lattice, on r²SCAN's structures (with rVV10 in a layered host), with no spin–orbit coupling. Our own script unfolds their bands onto the host's. The array folds host states near the conduction edge onto each other, and the dopant's self-consistent potential mixes them. The scattering potential is the root-mean-square matrix element between those that first become nearly level, about 1.69 eV from the edge and 0.81 Å⁻¹ apart, times the cell's volume. Where a second band is nearly level at the same wavevector, the mean includes the element with it too, which may be zero by symmetry. In the Born approximation the rate of scattering between them goes as its square. It isn't a mobility, and says nothing of scattering between other states. It's left out where the dopant mixes them strongly with further levels. It hasn't been checked against measurements."], "members": [{"member": "Si", "note": "In HSE06, r²SCAN, TASK and LAK other states lie between the host's edges, so the cell's own gap is narrower.", "HSE06": 44.0, "r²SCAN": 39.0, "TASK": 50.0, "LAK": 38.0}, {"member": "Ti", "note": "In HSE06, r²SCAN, TASK and LAK other states lie between the host's edges, so the cell's own gap is narrower.", "TASK": 59.0, "LAK": 49.0}, {"member": "Ge", "HSE06": 17.0, "r²SCAN": 12.0, "TASK": 19.0, "LAK": 11.0}, {"member": "Zr", "HSE06": 48.0, "r²SCAN": 45.0, "TASK": 54.0, "LAK": 45.0}, {"member": "Mo", "note": "In HSE06, r²SCAN, TASK and LAK it has a moment. In HSE06, r²SCAN, TASK and LAK other states lie between the host's edges, so the cell's own gap is narrower.", "r²SCAN": 39.0, "LAK": 38.0}, {"member": "Sb", "note": "In HSE06, r²SCAN, TASK and LAK its effect on the Fermi level is uncertain.", "HSE06": 76.0, "r²SCAN": 66.0, "TASK": 96.0, "LAK": 67.0}, {"member": "Ce", "note": "In TASK and LAK other states lie between the host's edges, so the cell's own gap is narrower.", "HSE06": 33.0, "r²SCAN": 35.0, "TASK": 48.0, "LAK": 35.0}, {"member": "Hf", "HSE06": 46.0, "r²SCAN": 43.0, "TASK": 52.0, "LAK": 43.0}, {"member": "Ta", "HSE06": 52.0, "r²SCAN": 43.0, "LAK": 41.0}, {"member": "W", "note": "In HSE06, r²SCAN, TASK and LAK it has a moment. In r²SCAN and LAK its own states pin the Fermi level, so its carriers are a rough estimate, which is very sensitive to its bonds and the k-mesh. In HSE06 and TASK other states lie between the host's edges, so the cell's own gap is narrower.", "HSE06": 46.0, "r²SCAN": 43.0, "TASK": 55.0, "LAK": 44.0}], "agreement": {"margin": 10.0, "all methods": {"on_each_member's_sign": {"agree": 10, "disagree": 0}, "on_each_pair's_order": {"agree": 18, "disagree": 0, "too_close_to_tell": 25}}, "r²SCAN against LAK": {"on_each_member's_sign": {"agree": 9, "disagree": 0}, "on_each_pair's_order": {"agree": 15, "disagree": 0, "too_close_to_tell": 21}, "mean_difference": 0.333, "mean_absolute_difference_as_percent_of_the_mean_size": 1.9, "mean_absolute_difference_in_changes_between_members_as_percent_of_their_mean_size": 7.7}, "HSE06 against LAK": {"on_each_member's_sign": {"agree": 8, "disagree": 0}, "on_each_pair's_order": {"agree": 13, "disagree": 0, "too_close_to_tell": 15}, "mean_difference": 4.75, "mean_absolute_difference_as_percent_of_the_mean_size": 13.0, "mean_absolute_difference_in_changes_between_members_as_percent_of_their_mean_size": 29.9}, "TASK against LAK": {"on_each_member's_sign": {"agree": 8, "disagree": 0}, "on_each_pair's_order": {"agree": 14, "disagree": 0, "too_close_to_tell": 14}, "mean_difference": 12.6, "mean_absolute_difference_as_percent_of_the_mean_size": 30.4, "mean_absolute_difference_in_changes_between_members_as_percent_of_their_mean_size": 36.6}}}, {"quantity": "the Fermi level's depth into the conduction band, in eV", "methods_and_checks": ["Plane-wave PAW calculations in VASP 6.6.1 (our patched build) of ordered supercells with the undoped lattice, on r²SCAN's structures (with rVV10 in a layered host), with no spin–orbit coupling. Our own script unfolds their bands onto the host's. The rise of the absorption edge, or of the Fermi level over the valence edge, missed our check: for 10 donors in oxides and GaN, HSE06's was always above the measured one, by a median of 0.24 eV, or 82%, and the meta-GGAs' by 0.23 to 0.29 eV. It had the right order in 39 of the 41 pairs of one lab's samples that differ by over 0.05 eV. Between two shapes of cell, for 120 donors and acceptors in r²SCAN, the dopant's effect on the Fermi level differed by a median of 0.006 eV (2% of its depth), and for one in ten by over 0.04 eV (9%). Its effect on the mass differed by under 4% of the mass for nine in ten."], "members": [{"member": "Sb", "note": "In HSE06, r²SCAN, TASK and LAK its effect on the Fermi level is uncertain.", "HSE06": 1.408, "r²SCAN": 1.361, "TASK": 1.245, "LAK": 1.342}, {"member": "Ta", "HSE06": 1.341, "r²SCAN": 1.286, "TASK": 1.176, "LAK": 1.273}, {"member": "W", "note": "In HSE06, r²SCAN, TASK and LAK it has a moment. In r²SCAN and LAK its own states pin the Fermi level, so its carriers are a rough estimate, which is very sensitive to its bonds and the k-mesh. In HSE06 and TASK other states lie between the host's edges, so the cell's own gap is narrower.", "r²SCAN": 0.563, "LAK": 0.326}], "agreement": {"margin": 0.03, "all methods": {"on_each_member's_sign": {"agree": 3, "disagree": 0}, "on_each_pair's_order": {"agree": 3, "disagree": 0}}, "LAK against r²SCAN": {"on_each_member's_sign": {"agree": 3, "disagree": 0}, "on_each_pair's_order": {"agree": 3, "disagree": 0}, "mean_difference": -0.0897, "mean_absolute_difference_as_percent_of_the_mean_size": 8.4, "mean_absolute_difference_in_changes_between_members_as_percent_of_their_mean_size": 28.1}, "HSE06 against r²SCAN": {"on_each_member's_sign": {"agree": 2, "disagree": 0}, "on_each_pair's_order": {"agree": 1, "disagree": 0}, "mean_difference": 0.051, "mean_absolute_difference_as_percent_of_the_mean_size": 3.9, "mean_absolute_difference_in_changes_between_members_as_percent_of_their_mean_size": 10.7}, "TASK against r²SCAN": {"on_each_member's_sign": {"agree": 2, "disagree": 0}, "on_each_pair's_order": {"agree": 1, "disagree": 0}, "mean_difference": -0.113, "mean_absolute_difference_as_percent_of_the_mean_size": 8.5, "mean_absolute_difference_in_changes_between_members_as_percent_of_their_mean_size": 8.0}}}, {"quantity": "the electrons' optical mass, in free electron masses", "methods_and_checks": ["Plane-wave PAW calculations in VASP 6.6.1 (our patched build) of ordered supercells with the undoped lattice, on r²SCAN's structures (with rVV10 in a layered host), with no spin–orbit coupling. Our own script unfolds their bands onto the host's. The masses missed our check against measured plasma energies: for 10 pairs of host and dopant, HSE06's median error was 32%, and the meta-GGAs' 19 to 34%. In HSE06, Mo in In₂O₃ got no mass, and counts as a miss. P in Ge was within 1%, Sn in In₂O₃ about 10% too light, C in GaAs 45% too heavy, and Nb in SrTiO₃ 65% too light. Two labs' masses for Al in ZnO themselves differ by a factor of 1.8. Between two shapes of cell, for 120 donors and acceptors in r²SCAN, the dopant's effect on the Fermi level differed by a median of 0.006 eV (2% of its depth), and for one in ten by over 0.04 eV (9%). Its effect on the mass differed by under 4% of the mass for nine in ten."], "members": [{"member": "Sb", "note": "In HSE06, r²SCAN, TASK and LAK its effect on the Fermi level is uncertain.", "HSE06": 0.436, "r²SCAN": 0.467, "TASK": 0.478, "LAK": 0.462}, {"member": "Ta", "HSE06": 0.475, "r²SCAN": 0.513, "TASK": 0.592, "LAK": 0.507}, {"member": "W", "note": "In HSE06, r²SCAN, TASK and LAK it has a moment. In r²SCAN and LAK its own states pin the Fermi level, so its carriers are a rough estimate, which is very sensitive to its bonds and the k-mesh. In HSE06 and TASK other states lie between the host's edges, so the cell's own gap is narrower."}], "agreement": {"margin": 0.04, "all methods": {"on_each_member's_sign": {"agree": 2, "disagree": 0}, "on_each_pair's_order": {"agree": 0, "disagree": 0, "too_close_to_tell": 1}}, "r²SCAN against HSE06": {"on_each_member's_sign": {"agree": 2, "disagree": 0}, "on_each_pair's_order": {"agree": 0, "disagree": 0, "too_close_to_tell": 1}, "mean_difference": 0.0345, "mean_absolute_difference_as_percent_of_the_mean_size": 7.6, "mean_absolute_difference_in_changes_between_members_as_percent_of_their_mean_size": null}, "TASK against HSE06": {"on_each_member's_sign": {"agree": 2, "disagree": 0}, "on_each_pair's_order": {"agree": 0, "disagree": 0, "too_close_to_tell": 1}, "mean_difference": 0.0795, "mean_absolute_difference_as_percent_of_the_mean_size": 17.5, "mean_absolute_difference_in_changes_between_members_as_percent_of_their_mean_size": null}, "LAK against HSE06": {"on_each_member's_sign": {"agree": 2, "disagree": 0}, "on_each_pair's_order": {"agree": 0, "disagree": 0, "too_close_to_tell": 1}, "mean_difference": 0.029, "mean_absolute_difference_as_percent_of_the_mean_size": 6.4, "mean_absolute_difference_in_changes_between_members_as_percent_of_their_mean_size": null}}}, {"quantity": "the electrons' optical mass over that of the undoped host's rigid bands with as many, less one, in %", "methods_and_checks": ["Plane-wave PAW calculations in VASP 6.6.1 (our patched build) of ordered supercells with the undoped lattice, on r²SCAN's structures (with rVV10 in a layered host), with no spin–orbit coupling. Our own script unfolds their bands onto the host's. Between two shapes of cell, for 120 donors and acceptors in r²SCAN, the dopant's effect on the Fermi level differed by a median of 0.006 eV (2% of its depth), and for one in ten by over 0.04 eV (9%). Its effect on the mass differed by under 4% of the mass for nine in ten."], "members": [{"member": "Sb", "note": "In HSE06, r²SCAN, TASK and LAK its effect on the Fermi level is uncertain.", "HSE06": -3.0, "r²SCAN": 0.0, "TASK": -1.0, "LAK": 0.0}, {"member": "Ta", "HSE06": 5.0, "r²SCAN": 10.0, "TASK": 23.0, "LAK": 10.0}, {"member": "W", "note": "In HSE06, r²SCAN, TASK and LAK it has a moment. In r²SCAN and LAK its own states pin the Fermi level, so its carriers are a rough estimate, which is very sensitive to its bonds and the k-mesh. In HSE06 and TASK other states lie between the host's edges, so the cell's own gap is narrower."}], "agreement": {"margin": 8.0, "all methods": {"on_each_member's_sign": {"agree": 0, "disagree": 0, "too_close_to_tell": 2}, "on_each_pair's_order": {"agree": 0, "disagree": 0, "too_close_to_tell": 1}}, "r²SCAN against HSE06": {"on_each_member's_sign": {"agree": 0, "disagree": 0, "too_close_to_tell": 2}, "on_each_pair's_order": {"agree": 0, "disagree": 0, "too_close_to_tell": 1}, "mean_difference": 4.0, "mean_absolute_difference_as_percent_of_the_mean_size": null, "mean_absolute_difference_in_changes_between_members_as_percent_of_their_mean_size": null}, "TASK against HSE06": {"on_each_member's_sign": {"agree": 0, "disagree": 0, "too_close_to_tell": 2}, "on_each_pair's_order": {"agree": 0, "disagree": 0, "too_close_to_tell": 1}, "mean_difference": 10.0, "mean_absolute_difference_as_percent_of_the_mean_size": null, "mean_absolute_difference_in_changes_between_members_as_percent_of_their_mean_size": null}, "LAK against HSE06": {"on_each_member's_sign": {"agree": 0, "disagree": 0, "too_close_to_tell": 2}, "on_each_pair's_order": {"agree": 0, "disagree": 0, "too_close_to_tell": 1}, "mean_difference": 4.0, "mean_absolute_difference_as_percent_of_the_mean_size": null, "mean_absolute_difference_in_changes_between_members_as_percent_of_their_mean_size": null}}}, {"quantity": "the rise of the vertical absorption edge with electrons, at the undoped lattice, in eV", "methods_and_checks": ["Plane-wave PAW calculations in VASP 6.6.1 (our patched build) of ordered supercells with the undoped lattice, on r²SCAN's structures (with rVV10 in a layered host), with no spin–orbit coupling. Our own script unfolds their bands onto the host's. None of these functionals has the carriers' dynamical screening, which narrows a real doped crystal's gap, and only the hybrid has part of their exchange. The rise of the absorption edge, or of the Fermi level over the valence edge, missed our check: for 10 donors in oxides and GaN, HSE06's was always above the measured one, by a median of 0.24 eV, or 82%, and the meta-GGAs' by 0.23 to 0.29 eV. It had the right order in 39 of the 41 pairs of one lab's samples that differ by over 0.05 eV."], "members": [{"member": "Sb", "note": "In HSE06, r²SCAN, TASK and LAK its effect on the Fermi level is uncertain.", "HSE06": 1.164, "r²SCAN": 1.253, "TASK": 1.079, "LAK": 1.238}, {"member": "Ta", "HSE06": 1.347, "r²SCAN": 1.434, "TASK": 1.296, "LAK": 1.422}, {"member": "W", "note": "In HSE06, r²SCAN, TASK and LAK it has a moment. In r²SCAN and LAK its own states pin the Fermi level, so its carriers are a rough estimate, which is very sensitive to its bonds and the k-mesh. In HSE06 and TASK other states lie between the host's edges, so the cell's own gap is narrower.", "r²SCAN": 0.69, "LAK": 0.438}], "agreement": {"margin": 0.03, "all methods": {"on_each_member's_sign": {"agree": 3, "disagree": 0}, "on_each_pair's_order": {"agree": 3, "disagree": 0}}, "LAK against r²SCAN": {"on_each_member's_sign": {"agree": 3, "disagree": 0}, "on_each_pair's_order": {"agree": 3, "disagree": 0}, "mean_difference": -0.093, "mean_absolute_difference_as_percent_of_the_mean_size": 8.3, "mean_absolute_difference_in_changes_between_members_as_percent_of_their_mean_size": 32.3}, "HSE06 against r²SCAN": {"on_each_member's_sign": {"agree": 2, "disagree": 0}, "on_each_pair's_order": {"agree": 1, "disagree": 0}, "mean_difference": -0.088, "mean_absolute_difference_as_percent_of_the_mean_size": 6.6, "mean_absolute_difference_in_changes_between_members_as_percent_of_their_mean_size": 1.1}, "TASK against r²SCAN": {"on_each_member's_sign": {"agree": 2, "disagree": 0}, "on_each_pair's_order": {"agree": 1, "disagree": 0}, "mean_difference": -0.156, "mean_absolute_difference_as_percent_of_the_mean_size": 11.6, "mean_absolute_difference_in_changes_between_members_as_percent_of_their_mean_size": 19.9}}}]}